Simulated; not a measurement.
{"formula": "AgCuAl2S4", "space_group": "I-42m", "property": "point defect", "of": {"defect": "Cu vacancy"}, "method": {"name": "r²SCAN supercell at one k-point, searched from several starting structures in PBEsol, corrected for its size, and set against HSE06's band edges", "program": "VASP 6.6.1, with our DFT code for the band edges and the permittivity, and pydefect 0.10.1 for the correction"}, "notes": ["Charges from +1 to −1 were calculated, in a supercell of 48 atoms whose images lie 10.1 Å apart. There, at one mean-value k-point, away from Γ, VASP relaxed six defect structures with PBEsol, and then, with r²SCAN, the best at each charge that the defect held. A relaxation stops, often at its first step in the second functional, once it is predicted to gain under 4 meV more in the first or 8 meV in the second, and that gain is counted. One that runs out of steps may have up to 50 meV left. The size correction (after Kumagai and Oba) uses a static permittivity of 7.4 to 7.9 by axis.", "The remaining notes are on the crystal's structure and ground state.", "r²SCAN puts Cu's and Ag's filled d levels too high, so such a compound's gap is typically 0.6 to 1.1 eV too narrow, and can close."], "caution": "Some of these results are doubtful; see the notes after them.", "structure": {"cell": {"a": 5.307, "c": 11.192}, "sites": [["Ag", "2a", 0, 0, 0], ["Cu", "2b", 0, 0, 0.5], ["Al", "4d", 0, 0.5, 0.25], ["S", "8i", 0.2329, 0.2329, 0.3651]], "relaxed_in": "r²SCAN", "starting_structure": "a calculated one from the Alexandria database"}, "values": {"host_band_gap_eV": 2.58, "stable_charges": [0, -1], "transition_levels": [{"charges": "0/-1", "above_valence_band_eV": 0.25, "below_conduction_band_eV": 2.33, "kind": "shallow acceptor"}], "formation_energy_with_fermi_level_at_valence_band_top_eV": {"0": 0.55, "-1": 0.8}, "formation_energy_with_fermi_level_in_mid_gap_eV": -0.49, "growth_for_these_energies": {"favours_the_defect": "most", "chemical_potentials_from_elements_at_0_K_eV": {"Cu": -0.73}, "in_equilibrium_with": ["the phases into which the crystal would decompose, in its place", "elemental S", "solid CuAlS₂ from the Materials Project", "solid CuAl₅S₈ from the Materials Project"]}, "opposite_growth": {"chemical_potentials_from_elements_at_0_K_eV": {"Cu": -0.23}, "in_equilibrium_with": ["the phases into which the crystal would decompose, in its place", "elemental Ag", "solid AgAlS₂ from the Materials Project", "solid CuAlS₂ from the Materials Project"], "adds_to_formation_energy_eV": 0.5}}, "ground_state": {"method": "r²SCAN", "program": "our DFT code", "energy_above_hull_meV_per_atom": 39, "magnetic_order": "none"}, "notes_on_the_results": {"notes": ["Aligned by the mean electrostatic potential, HSE06's valence-band top lies 0.71 eV below r²SCAN's, and its conduction-band bottom 0.04 eV above r²SCAN's, whose gap is 1.82 eV with the supercell's settings. Unless it is said below, a deep level stays put while those edges move, so its depth changes by that edge's shift.", "The level (0/−1) is shallow: no deeper state of its hole was found by a search that began in PBEsol, and a hydrogen-like model with a calculated band mass of 1.1 free-electron masses binds it by roughly 0.25 eV.", "At a charge of −1, its 4 nearest S (at first 2.31 Å away) move about 0.05 Å inwards.", "These energies put the crystal 39 meV per atom above its competing phases of other formulas, so it is taken as level with them, which narrows the chemical potentials' range or fixes them.", "With the Fermi level less than 1.78 eV below the conduction-band bottom its energy is below zero, so it would form until it had pushed the Fermi level back.", "HSE06 often makes so wide a gap too narrow, by a few tenths of an eV or, in the widest, by over 2 eV, so levels may lie further from one edge or both than is given, and one just inside the true gap may be missed. The edges' error also passes into the formation energies of charged states, and of those with a shallow or localised carrier."], "on_the_method": {"known_error": "This sort of defect wasn't checked systematically, but donors' levels deeper than 0.1 eV were 0.4 eV from measured ones on average, and anion vacancies' 0.6 eV; formation energies were 0.5 eV off for Schottky and Frenkel pairs, nearly all in halides, and a like calculation of neutral oxygen vacancies was 0.8 eV off."}}, "run_times": {"this_property": ["Our DFT code, r²SCAN single point (8 atoms, 75 k-points): 5 s on 4 vCPUs (Intel Xeon 6975P-C).", "Our DFT code, HSE06 single point with band energies (8 atoms, 75 k-points, bands at 2 k-points): 33 s on 16 vCPUs (AMD EPYC).", "Our DFT code, r²SCAN single point with band energies (8 atoms, 147 k-points, bands at 4 k-points): 4 s on 4 vCPUs (Intel Xeon 6975P-C).", "Our DFT code, r²SCAN DFPT Γ-point phonons, permittivity and Born charges with their ground state (8 atoms, 5×5×5 k-mesh, further k-points of its own for the field's response): 32 s on 16 vCPUs (AMD EPYC).", "pydefect, finite-size charge corrections, 5 runs: 2 to 3 s each on 4 vCPUs (AMD EPYC), summing to 11 s.", "Its runs, timed or not, include those on the perfect crystal, and any on an element, but not those behind its hull of competing phases."]}}